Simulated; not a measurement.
{"formula": "Ba2ZnIn4Al3", "space_group": "P-4m2", "property": "plasma frequency and Fermi velocity", "method": {"name": "r²SCAN", "program": "The DFT code and BoltzTraP2 26.3.1", "known_error": "In our tests on 28 metals, its plasma frequencies missed the measured ones by 13% in the median and were mostly too high, most of all in the magnets Fe and FeSn, at 1.7 and 2.6 times the measured."}, "notes": ["BoltzTraP2 interpolated the bands from 1260 irreducible k-points. The sums over the Fermi surface are at 300 K, without spin–orbit coupling. The plasma frequency is Drude's, unscreened. All electrons are taken to have one mean free path λ, which isn't calculated. Correlations that make electrons heavier are left out."], "structure": {"cell": {"a": 4.753, "c": 11.666}, "sites": [["Ba", "2g", 0, 0.5, 0.245], ["Zn", "1a", 0, 0, 0], ["In", "1c", 0.5, 0.5, 0.5], ["In", "1d", 0, 0, 0.5], ["In", "2g", 0, 0.5, 0.8723], ["Al", "1b", 0.5, 0.5, 0], ["Al", "2g", 0, 0.5, 0.6361]], "relaxed_in": "r²SCAN", "starting_structure": "a calculated one from the Alexandria database"}, "values": {"plasma_frequency_eV": 3.83, "rms_fermi_velocity_1e5_m_per_s": 7.08, "resistivity_times_mean_free_path_1e-16_ohm_m2": 26.1, "lowest_plasma_frequency_eV": 2.32, "highest_plasma_frequency_eV": 4.39, "resistivity_times_mean_free_path_along_best_axis_1e-16_ohm_m2": 21.0, "resistivity_times_mean_free_path_along_worst_axis_1e-16_ohm_m2": 50.8}, "ground_state": {"method": "r²SCAN", "program": "dft", "energy_above_hull_meV_per_atom": 24, "magnetic_order": "none"}, "notes_on_the_results": {"notes": ["The plasma frequency is 4.39 eV in the ab plane and 2.32 along c, with a root mean square of 3.83. On their own k-mesh, these sums have 0.30 states per eV and atom at the Fermi level.", "The resistivity times λ is 21.0 × 10⁻¹⁶ Ω m² in the ab plane and 50.8 along c, with a harmonic mean of 26.1."]}, "run_times": {"this_property": ["r²SCAN single point with band energies (10 atoms, 192 k-points, bands at 40 k-points): 25 s on 4 vCPUs (AMD EPYC).", "r²SCAN single point with band energies, 8 runs (10 atoms, 192 k-points): from 12 s (bands at 90 k-points) to 51 s (bands at 1,260 k-points) on 16 vCPUs (AMD EPYC), summing to 3.4 min.", "BoltzTraP2, band interpolation and Boltzmann transport, 5 runs (10 atoms): from 4 s (5 bands, 40 irreducible k-points) to 18 s (5 bands, 1,260 irreducible k-points) on 4 vCPUs (AMD EPYC), summing to 39 s.", "Together these used 59 vCPU-minutes."]}}